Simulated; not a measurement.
{"formula": "Y3MgAgAu2Al2", "space_group": "Amm2", "property": "Mössbauer parameters", "of": {"nucleus": "197Au"}, "method": {"name": "r²SCAN", "program": "dft", "known_error": "Those of linear gold(I) were 11 to 38% too small, and those of square-planar gold(III) up to 1.9 mm/s off, most of all where the measured one is near zero."}, "notes": ["Spin–orbit coupling is left out, which can move the gradients at and beside Au. In our tests it moved some heavy elements' by next to nothing, and Bi's in Bi₂Se₃ by over half.", "The line was fitted to shifts from −1.47 to +2.45 mm/s, so one outside that range may be further off."], "values": {"sites": {"Au": {"isomer_shift_mm_per_s": null, "quadrupole_splitting_mm_per_s": 2.56, "Vzz_1e21_V_per_m2": 23.9, "asymmetry": 0.27, "Vzz_axis": "along a"}}}, "structure": {"cell": {"a": 4.015, "b": 12.808, "c": 7.545}, "sites": [["Y", "2a", 0, 0, 0], ["Y", "4d", 0, 0.2093, 0.3803], ["Mg", "2b", 0.5, 0, 0.3445], ["Ag", "2a", 0, 0, 0.5987], ["Au", "4e", 0.5, 0.1692, 0.0867], ["Al", "4e", 0.5, 0.1229, 0.7135]], "relaxed_in": "r²SCAN", "starting_structure": "a calculated one from the Open Quantum Materials Database"}, "ground_state": {"method": "r²SCAN", "program": "dft", "energy_above_hull_meV_per_atom": 13, "magnetic_order": "none"}, "notes_on_the_results": {"notes": ["The parameters are for atoms at rest. Velocities are for the γ ray of 77.3 keV. The splitting has the sign of eQVzz, for the ground level's tabulated quadrupole moment Q of +547 mb (Stone, IAEA, INDC(NDS)-0833, 2021).", "At Au the isomer shift comes out as +6.17 mm/s.", "By Löwdin's projections in the DFT code, Au's d orbitals hold 9.55 electrons, and dxy + dx²−y² − (dxz + dyz)/2 − dz² is +0.01, with z along the axis of Vzz. These counts move charge from anions to cations, so they compare only between sites with like neighbours, and to about 0.03 electron. A positive imbalance makes Vzz more positive, but uneven p orbitals, which aren't counted, often outweigh it.", "The isomer shift is against a source in Pt, from the density at the nucleus by a straight line that is fitted to the measured shifts of 12 sites. It misses those by nearly a fifth of their range, so the shift isn't given as a value."]}, "run_times": {"this_property": ["r²SCAN single point with electric field gradients (9 atoms, 2,112 k-points): 2.2 min on 4 vCPUs (Intel Xeon).", "r²SCAN single point with electric field gradients on a coarser k-mesh as a check (9 atoms, 960 k-points): 1.7 min on 4 vCPUs (Intel Xeon).", "r²SCAN single point (9 atoms, 448 k-points): 39 s on 4 vCPUs (AMD EPYC).", "Together these used 18 vCPU-minutes."]}}